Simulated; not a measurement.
{"formula": "C4H4N8", "space_group": "P2_1/c", "property": "Bader charges", "method": {"name": "r²SCAN+rVV10, with Bader's analysis of the density", "program": "our DFT code", "known_error": "In our tests on over 100 crystals, our DFT code's and VASP's mean charges of an element differed by 0.01 e in the median, and by about 0.3 e at most, in perchlorates, where our DFT code's match a calculation with all the electrons."}, "notes": ["Sites are numbered by element in the order of the structure's list, and are given only where an element's atoms differ by 0.05 e or more.", "A Bader charge is not an oxidation state: in a salt it's usually smaller, and in an alloy it also counts how the atoms share the space.", "Our own script averages the atoms' charges, and gives any maximum of the density on a bond between two like atoms of a non-metal or metalloid to those atoms.", "The remaining notes are on the crystal's structure and ground state.", "In a crystal of molecules, the gap in r²SCAN+rVV10 was typically 35 to 45% narrower than by G₀W₀ in our tests."], "values": {"mean_charges_e": {"C": 1.06, "H": 0.19, "N": -0.63}, "charges_of_unlike_sites_e": {"N1": -0.93, "N2": 0.0, "N3": -0.78, "N4": -0.79}, "mean_basin_volumes_Å3": {"C": 8.0, "H": 5.1, "N": 13.1}}, "structure": {"cell": {"a": 4.894, "b": 6.447, "c": 10.865, "beta": 113.52}, "sites": [["C", "4e", 0.1986, 0.1655, 0.4439], ["C", "4e", 0.2733, 0.6717, 0.1917], ["H", "4e", 0.4121, 0.2089, 0.5201], ["H", "4e", 0.4999, 0.7275, 0.2387], ["N", "4e", 0.0571, 0.7189, 0.5924], ["N", "4e", 0.1129, 0.5336, 0.547], ["N", "4e", 0.1402, -0.0033, 0.3724], ["N", "4e", 0.1612, 0.5001, 0.2142]], "relaxed_in": "r²SCAN+rVV10", "starting_structure": "a measured one from the Crystallography Open Database"}, "ground_state": {"method": "r²SCAN+rVV10", "program": "our DFT code", "energy_above_hull_meV_per_atom": 451, "magnetic_order": "none"}, "notes_on_the_results": {"notes": ["The remaining notes are on the crystal's structure and ground state.", "Its volume ends 7% smaller than in the measured structure from which it began. The calculation leaves out thermal and zero-point expansion."]}, "run_times": {"this_property": ["Our DFT code, r²SCAN+rVV10 single point with Bader charges (32 atoms, 120 k-points): 19 s on 16 vCPUs (AMD EPYC)."]}}